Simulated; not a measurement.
{"formula": "Y2Co3Si", "space_group": "R-3m", "property": "magnetocrystalline anisotropy and orbital moments", "method": {"name": "r²SCAN with spin–orbit coupling, in the projected form, by second variation, summed by tetrahedra, without the spins' canting", "program": "dft", "known_error": "On 20 ferromagnetic metals in our tests, given their measured structures and orders, it had the measured easy direction for 16 and the anisotropy constant within a factor of two for 10, but another order can reverse its sign. r²SCAN has no unique form for spins that can tilt. On 60 random magnets with small cells, in the DFT code but with smearing, older PAW data and coarser k-meshes, the spin–orbit part in its multicollinear form, which we trust less, differed from the projected form's by a median of 21%, and had the other sign for 6."}, "notes": ["The anisotropy is for 0 K, and includes the dipolar energy. We haven't tested the orbital moments against measurements.", "The remaining notes are on the crystal's structure and ground state.", "r²SCAN puts the magnetic metals Cr, Fe and Co too low in energy beside many of their compounds, so one that has been made can seem unstable, most of all where that element is among its competing phases.", "r²SCAN can give a metal moments that are too large, or that the real one lacks, and can choose the wrong order."], "caution": "The crystal's structure or ground state is in some doubt; see the notes after the results.", "structure": {"cell": {"a": 5.164, "c": 12.172}, "sites": [["Y", "6c", 0, 0, 0.3785], ["Co", "9d", 0.5, 0, 0.5], ["Si", "3a", 0, 0, 0]], "relaxed_in": "r²SCAN", "starting_structure": "a calculated one from the Materials Project"}, "values": {"anisotropy_constant_MJ_per_m3": -0.39, "anisotropy_energy_meV_per_magnetic_atom": -0.076, "easy_plane_at_right_angles_to": "c", "direction_is_clear_of_the_k_point_error": true, "field_that_turns_it_out_of_the_plane_T": 2.9, "spin_magnetisation_T": 0.34, "orbital_moments_μB": {"spins along c": {"Y": -0.008, "Co": 0.063, "Si": -0.003}, "spins along a": {"Y": -0.013, "Co": 0.069, "Si": -0.002}}}, "ground_state": {"method": "r²SCAN", "program": "dft", "energy_above_hull_meV_per_atom": 119, "magnetic_order": "ferromagnetic", "kind_of_order_is_decided_in_this_method": false}, "notes_on_the_results": {"notes": ["Spin–orbit coupling is added to the collinear state by second variation. In r²SCAN the spin moments within atomic spheres are Y −0.19, Co 1.27 μB.", "The spins lie in the plane at right angles to c. Along c they cost 0.076 meV per magnetic atom more, so K = −0.389 MJ/m³, to within about 0.018 from the k-points and how they are summed.", "In meV per magnetic atom, the energy along a less that along c is made of −0.060 from spin–orbit coupling in second variation with smearing, −0.007 from removing the smearing and −0.009 from the dipolar fields between the atoms (without a sample's shape). Half the change in each element's spin–orbit energy is Y −0.033, Co −0.027, Si +0.003. That splits what two elements cause together equally between them, and would add up to the first part if second order were exact.", "Orbital moments are means over a site's atoms, projected on orthogonalised (Löwdin) atomic orbitals, in second variation, and positive where parallel to the atom's spin.", "As a magnet it has no easy axis, and so no magnetic hardness.", "The dipolar part is summed over the spin density of the run without spin–orbit coupling. It leaves out each atom's field on itself, taking an atom to be all the points that lie nearest to it. With touching spheres as the atoms, it would be −0.008 meV per magnetic atom, in place of −0.009.", "In its projected form, r²SCAN sees the spin density only along the direction that is being tested, so a tilt of the spins away from that direction has no exchange field. Symmetry lets the spins cant when they lie along some of these directions. The projected form leaves out the energy of that canting, which can exceed the whole anisotropy, and reverse its sign.", "The finest k-mesh has 3,456 points. The directions' energies are summed on it by tetrahedra, which have no smearing but converge more slowly with the k-mesh. The density, the spin and orbital moments and the elements' shares have a Gaussian smearing of 0.1 eV. The PAW data and the cutoff, of 561 eV, are the defaults of the DFT code.", "The remaining notes are on the crystal's structure and ground state.", "Another structure of this formula, one built by analogy with a form of Sc₂Co₃Si, in space group P6_3/mmc, lies 31 meV per atom below the crystal.", "The magnetic order is undecided, since the lowest states are too close to rank with confidence."]}, "run_times": {"this_property": ["r²SCAN single point (6 atoms, 432 k-points, spin-polarised): 18 s on 4 vCPUs (Intel Xeon).", "NumPy and SciPy, dipolar sum over the spin density: 4 s on 4 vCPUs (Intel Xeon).", "r²SCAN single point with force-theorem magnetic anisotropy, continued from the converged state (6 atoms, 432 k-points, 3,456-point k-mesh for the non-self-consistent bands, spin-polarised): 2.2 min on 4 vCPUs (Intel Xeon).", "Together these used 10 vCPU-minutes."]}}